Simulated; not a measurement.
{"film": "amorphous In–Ga–Zn oxide (In:Ga:Zn = 1:3:6)", "defect": "one H in an oxygen vacancy", "method": "Plane-wave PAW DFT in VASP 6.6.1, with the potentials In_d, Ga_d_GW, Zn, O and H, at 450 eV, in a periodic amorphous cell of about 72 metal atoms, made self-consistent at the one k-point (¼, ¼, ¼). Each run begins with a rough one in PBEsol, which in a charged cell gives a BRMIX warning, as it starts from neutral atoms. Every run is a single point at a structure that r²SCAN relaxed in our DFT code, in a cell that a learned potential had quenched. A defect's structure is a minimum from a search about one site. It needn't be the lowest there, nor its charge the stable one. The cell has one defect for about 100 O, and a uniform background cancels any charge. Its O are matched to the perfect film's by the least movement, which also names any vacant site, and a distance from the defect is from the nearest of that site and its H. r²SCAN and LAK are meta-GGAs, and HSE06 is a screened hybrid. A quadrupole coupling, as NMR sees it, is C_Q = eQV_zz/h, where V_zz is the largest principal value in size of the electric field gradient at the nucleus, with the atoms at rest and no spin. η is that tensor's asymmetry, from 0 to 1, and near 1 the sign of C_Q means little. Q is 2.85783 for ²H, −25.58 for ¹⁷O, 772 for ¹¹⁵In, 107 for ⁷¹Ga and 122 for ⁶⁷Zn, in mb (Pyykkö, Mol. Phys. 116, 1328, 2018), the last good to 8%. The cores are frozen, so their polarisation is left out. The atoms described are any H, any hydroxyl's O, the nearest metal to any H on metal and, where electrons are trapped, the nearby metal or pair of metals whose spheres gain most s electrons in r²SCAN. Beside an H, those must also match the metals that hold the electrons in our DFT code. If that leaves no O or no metal, the most changed one is added, which is that within 4 Å whose 1s level the defect moves most, up or down. In, Ga and Zn count as bonded to O within 2.65, 2.35 and 2.5 Å, and to H within 2.45, 2.2 and 2.25, and H to O within 1.3.", "film's_making": "The film is modelled by 8 cubic, periodic and stoichiometric cells of 154 atoms, with no surface and no hydrogen of their own. A learned potential cooled each from a melt, at 10 K/ps from 1,900 to 700 K, at no pressure. r²SCAN relaxed the cells to zero pressure, though a cube keeps a shear stress of about 1 GPa, and aged them: it put a vacancy (neutral, and +2) or a proton at each O, or a hydride beside each metal atom, relaxed, undid that and relaxed again, and kept any form that was over 0.04 eV lower with no O–O or metal–metal bond. A wider search can still find lower ones. A sputtered or ALD film isn't made so, and its structure may differ.", "known_errors": "Against PySCF's r²SCAN with all electrons in 11 small molecules, the gradients at In, Ga and Zn were on average 10 to 12% too small with the usual potentials, and 2 to 4% with semicore ones, which free the next s and p shells. With either they were about 4% too small at O, and 3% too large at H. In four cells of amorphous InGaZnO₄, semicore potentials raised In's by 10%, Ga's by 9% and Zn's by 4%. No value here is corrected for that. In five defects' cells with the usual potentials, a cutoff of 600 eV or four k-points moved an element's in r²SCAN by under 1% on average. No larger cell was tried, and no second code has repeated a film.", "lab_check": "Against seven measured couplings of Zn, Ga and O in crystalline oxides and hydroxides, r²SCAN's median miss was 20%, which misses our bar of 15%, LAK's 20% and HSE06's 18%. r²SCAN's were 20 to 26% too small at three Ga, 43% at the one Zn, and up to 17% too large at three O. With semicore potentials, which we tried afterwards, its median miss was 18%. We found none at In or H, or in a film.", "series": "Quadrupole couplings: single H atoms in oxygen vacancies in amorphous In–Ga–Zn oxide (In:Ga:Zn = 1:3:6)", "cell": {"name": "cell 7, site 91", "atoms_with_no_defect": "In7 Ga21 Zn42 O84", "side_Å": 12.59, "film's_density_g/cm³": 5.44}, "charge": "−1", "hydrogen_is": "H on metal", "metals_about_the_vacant_site_in_the_perfect_film": "Zn4", "atoms_within_4_Å_of_the_defect_or_described_below,_by_their_numbers_in_this_cell,_xyz_in_Å": "the vacant site: 2.92 -1.29 1.61; H 153: 0.00 0.00 0.00; Zn 67: 1.88 -0.14 1.46; Zn 41: -1.61 -0.16 0.02; In 6: 2.77 -2.27 2.92; Zn 63: 1.07 0.55 -1.42; Zn 69: 3.76 -1.86 0.00; O 148: 2.14 -0.81 -0.38; O 83: -2.09 1.72 -0.12; O 100: 0.24 2.38 -1.47; O 149: 4.71 -1.88 3.76; O 118: 5.60 -1.63 0.61; O 109: -2.19 -0.98 1.71; O 79: 2.93 1.66 1.35; O 77: -2.30 -1.31 -1.54; O 99: 0.73 0.46 2.95; O 116: 3.79 -3.89 0.14; O 80: 0.22 0.29 -3.18; Zn 39: 6.08 -1.35 2.56; Zn 48: 1.63 -2.30 -1.77; Zn 43: -0.87 3.22 -0.19; Zn 29: 4.29 1.64 2.84; O 89: 1.93 -1.63 4.92; O 112: 3.50 -4.40 3.03; Ga 11: -1.19 -0.94 -3.18; O 111: -0.10 -2.43 -2.61; In 0: -1.20 -0.31 3.39; O 130: 0.70 -3.74 3.15; Zn 47: 1.78 0.37 4.69; Zn 68: 0.01 2.35 2.85; O 85: 6.04 0.63 2.19; O 145: 3.60 -2.40 -1.95; O 141: 0.46 3.52 1.37; Zn 54: -1.05 2.09 -3.03; Zn 52: 3.62 1.87 -0.50; O 129: 2.82 1.49 -2.23; Zn 62: 6.28 0.13 0.15", "about_this_form": ["A wider search in r²SCAN has since found a lower form at this site and charge.", "Its H is bonded as at charge +1, and metals nearby trap the two further electrons. Except in Ga-rich films with no In, such forms nearly always lie over their site's form at +1 in HSE06, even with the Fermi level at the conduction edge."], "nuclei": [{"nucleus": "²H of atom 153", "is": "an H on metal", "neighbours_(and_how_many_O_each_metal_has)": "Zn at 1.62 Å (3 O), Zn at 1.86 Å (4 O); nearest O at 2.32 and 2.71 Å", "C_Q_MHz": {"r²SCAN": 0.062, "LAK": 0.064, "HSE06": 0.064}, "η": {"r²SCAN": 0.36, "LAK": 0.36, "HSE06": 0.38}}, {"nucleus": "¹⁷O of atom 116", "is": "the most changed O within 4 Å", "neighbours_(and_how_many_O_each_metal_has)": "Zn at 1.89 Å (4 O), Zn at 2.02 Å (4 O), Ga at 2.02 Å (5 O), Zn at 2.03 Å (4 O)", "from_the_defect_Å": 3.12, "in_the_perfect_film": "Ga at 1.87 Å (4 O), Zn at 1.93 Å (4 O), Zn at 2.01 Å (4 O), Zn at 2.06 Å (4 O)", "moved_from_there_Å": 0.13, "in_the_perfect_film_in_r²SCAN": {"C_Q_MHz": -2.33, "η": 0.7}, "C_Q_MHz": {"r²SCAN": -1.55, "LAK": -1.44, "HSE06": -1.6}, "η": {"r²SCAN": 0.2, "LAK": 0.21, "HSE06": 0.22}}, {"nucleus": "⁶⁷Zn of atom 41", "is": "the nearest metal to an H on metal", "neighbours": "O at 1.94, 1.97 and 2.05 Å; H at 1.62 Å; nearest metal Ga at 3.10 Å", "from_the_defect_Å": 1.62, "in_the_perfect_film": "O at 1.94, 1.97, 2.00 and 2.05 Å; nearest metal Zn at 3.15 Å", "moved_from_there_Å": 0.24, "in_the_perfect_film_in_r²SCAN": {"C_Q_MHz": 9.4, "η": 0.82}, "C_Q_MHz": {"r²SCAN": 10.6, "LAK": 10.7, "HSE06": 11.2}, "η": {"r²SCAN": 0.07, "LAK": 0.12, "HSE06": 0.13}}, {"nucleus": "¹¹⁵In of atom 6", "is": "a metal with a share of the trapped electrons", "neighbours": "O at 2.15, 2.25, 2.27 and 2.55 Å; nearest metal Zn at 2.73 Å", "from_the_defect_Å": 1.64, "in_the_perfect_film": "O at 2.02, 2.08, 2.13, 2.15 and 2.20 Å; nearest metal Ga at 2.99 Å", "moved_from_there_Å": 0.38, "s_electrons_gained_in_r²SCAN": 0.2, "in_the_perfect_film_in_r²SCAN": {"C_Q_MHz": 167, "η": 0.85}, "C_Q_MHz": {"r²SCAN": -300, "LAK": -311, "HSE06": -319}, "η": {"r²SCAN": 0.23, "LAK": 0.22, "HSE06": 0.23}}], "other_atoms_within_4_Å": {"columns": "the atom (and its neighbours), its distance from the defect in Å, C_Q in MHz in the perfect film in r²SCAN, the same here in r²SCAN, LAK and HSE06, and η here in r²SCAN", "rows": ["Zn 67 (3 O, was 4 O) 1.55 15.4 -25.4 -25.6 -26.2 0.74", "Zn 63 (4 O and 1 H, was 4 O) 1.86 -14.4 -17.1 -17.5 -17.8 0.46", "Zn 69 (4 O) 1.91 18.4 -20.3 -20.6 -21.2 0.95", "O 148 (Zn4) 2.19 1.49 3.95 3.63 4.13 0.40", "O 83 (GaZn2) 2.71 5.05 4.34 3.96 4.54 0.10", "O 100 (InZn3) 2.81 -1.28 -1.53 -1.46 -1.54 0.67", "O 149 (InGaZn) 2.86 5.01 4.72 4.37 4.92 0.48", "O 118 (Zn4) 2.89 2.31 2.25 2.05 2.35 0.74", "O 109 (InGaZn) 2.95 5.49 5.34 4.80 5.63 0.24", "O 79 (GaZn3) 2.96 1.19 -2.02 -1.94 2.11 0.99", "O 77 (Ga2Zn2) 3.06 3.46 -3.30 -3.18 -3.42 0.94", "O 99 (InZn3) 3.08 1.16 1.24 1.20 -1.37 0.99", "O 80 (GaZn3) 3.20 3.08 3.34 3.25 3.41 0.61", "Zn 39 (4 O) 3.30 -15.5 -14.8 -14.9 -15.3 0.66", "Zn 48 (4 O) 3.33 28.0 27.9 28.4 -28.6 0.98", "Zn 43 (4 O) 3.34 25.0 28.3 28.7 29.0 0.63", "Zn 29 (4 O) 3.46 18.8 19.9 20.4 20.2 0.40", "O 89 (InGaZn2) 3.47 3.17 3.05 2.87 3.16 0.96", "O 112 (InGaZn2) 3.47 2.54 -2.93 -2.76 -3.07 0.95", "Ga 11 (5 O) 3.52 -7.9 9.6 9.6 10.0 0.66", "O 111 (GaZn3) 3.57 2.37 1.85 1.68 1.91 0.53", "In 0 (4 O) 3.60 -272 254 249 266 0.92", "O 130 (InGaZn2, was InGaZn) 3.65 3.36 2.89 2.65 3.03 0.77", "Zn 47 (4 O) 3.68 9.2 12.1 12.2 12.5 0.35", "Zn 68 (4 O) 3.70 16.6 18.0 18.2 18.1 0.62", "O 85 (GaZn3) 3.71 2.70 2.51 2.41 2.60 0.70", "O 145 (Ga2Zn2, was GaZn2) 3.80 4.00 1.89 1.71 2.00 0.85", "O 141 (GaZn3) 3.81 2.83 3.13 3.00 3.24 0.48", "Zn 54 (5 O) 3.83 17.6 17.1 17.6 17.3 0.37", "Zn 52 (4 O) 3.86 27.8 26.7 27.1 27.1 0.06", "O 129 (InGaZn2) 3.89 -3.51 -3.32 -3.15 -3.47 0.71", "Zn 62 (4 O) 3.93 28.7 26.9 27.5 27.4 0.57"]}, "run_times": ["r²SCAN ground state, with core levels and field gradients, in VASP, 2 runs (154 atoms): 324 to 504 s each on 16 vCPUs (AMD EPYC).", "LAK ground state, with core levels and field gradients, in VASP (154 atoms): 764 s on 16 vCPUs (AMD EPYC).", "HSE06 ground state, with core levels and field gradients, in VASP (154 atoms): 2,184 s on 16 vCPUs (Intel Xeon)."]}